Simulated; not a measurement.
{"formula": "Mg2PdIn", "space_group": "P4/mmm", "property": "electric field gradients and quadrupole couplings", "method": {"name": "r²SCAN", "program": "our DFT code", "known_error": "In our tests on 74 crystals, 83 quadrupole couplings of various elements lay typically 10% from the measured ones, and within 25% four times in five, though small ones can be far off."}, "notes": ["The gradients are for atoms at rest. Vzz is the tensor's principal value of largest size. A coupling is the size of eQVzz/h, for the isotope's tabulated quadrupole moment Q (Stone, IAEA, INDC(NDS)-0833, 2021).", "Spin–orbit coupling is left out, which can move the gradients at and beside In. In our tests it moved some heavy elements' by next to nothing, and Bi's in Bi₂Se₃ by over half.", "The gradient at Pd is what is left of large parts that cancel. In our repeats of gradients over 0.3 × 10²¹ V/m² that passed our other checks, our DFT code's and VASP's sizes differed by over a quarter at 3 of 36 sites of Pd and 12 of 55 of Pt."], "caution": "Some of these results are doubtful; see the notes after them.", "structure": {"cell": {"a": 3.169, "c": 7.564}, "sites": [["Mg", "2g", 0, 0, 0.2069], ["Pd", "1c", 0.5, 0.5, 0], ["In", "1d", 0.5, 0.5, 0.5]], "relaxed_in": "r²SCAN", "starting_structure": "a calculated one from the Alexandria database"}, "values": {"sites": {"Mg": {"Vzz_1e21_V_per_m2": 0.31, "asymmetry": 0.0, "isotope": "25Mg", "quadrupole_coupling_size_MHz": 1.5, "highest_NQR_line_MHz": 0.449}, "Pd": {"Vzz_1e21_V_per_m2": 3.11, "asymmetry": 0.0, "isotope": "105Pd", "quadrupole_coupling_size_MHz": 49.6, "highest_NQR_line_MHz": 14.9}, "In": {"Vzz_1e21_V_per_m2": -1.72, "asymmetry": 0.0, "Vzz_axis": "along c", "isotope": "115In", "quadrupole_coupling_size_MHz": 32.0, "highest_NQR_line_MHz": 5.34}}}, "ground_state": {"method": "r²SCAN", "program": "our DFT code", "energy_above_hull_meV_per_atom": 0, "magnetic_order": "none"}, "notes_on_the_results": {"notes": ["By Löwdin's projections, In's p orbital along the axis of Vzz holds 1.15 electrons, and the two across it 0.84 each on average. These counts move charge from anions to cations, so they compare only between sites with like neighbours, and to about 0.03 electron. In our tests such counts followed large changes of a gradient, but not always those of about 10%.", "At Mg and Pd, a coarser mesh of k-points may change the gradient by up to a quarter, or by 0.04 × 10²¹ V/m² where it is small."]}, "run_times": {"this_property": ["Our DFT code, r²SCAN single point with electric field gradients (4 atoms, 12,960 k-points): 15 s on 16 vCPUs (AMD EPYC).", "Our DFT code, r²SCAN single point with electric field gradients (4 atoms, 5,054 k-points): 16 s on 4 vCPUs (AMD EPYC).", "Our DFT code, r²SCAN single point (4 atoms, 2,700 k-points): 22 s on 4 vCPUs (AMD EPYC).", "Together these used 6.5 vCPU-minutes."]}}